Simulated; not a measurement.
{"formula": "LaSc4Se6", "space_group": "Cmcm", "property": "orbital make-up of the electronic states", "method": {"name": "r²SCAN, with Löwdin's projections of the states", "program": "our DFT code", "known_error": "In our tests on 61 crystals, our DFT code and VASP agreed within 0.05 eV on a centre and 1 point on a share nine times in ten, but another choice of orbitals often changes a share by 10 to 60% of itself, and typically moves a centre by 0.1 eV, or by 0.3 for an early metal's d and 0.7 for a metal's p."}, "notes": ["Our DFT code projects the states on free atoms' orbitals, made orthogonal by Löwdin's method, and our own script averages over energy, so counts and shares are approximate.", "A shell's centre is the mean energy of the middle 80% of its filled states, over all its element's atoms, and its marks are the means around their 10% and 90% points. Its count includes its share of the bonds, so a formally empty shell has one too.", "Energies are from the Fermi level, and states are counted down to −12 eV, or −17 for La 5d, Sc 3d and Se 4p. A shell may have gaps between its marks, so its centre is a mean and needn't be a level. Weight in a distant band can pull a mark far out, and the centre too.", "Densities of states are of both spins, and are converged to about 5%, except beside narrow peaks and in dips. Those at the Fermi level are averaged over about 0.1 eV, so beside a steep edge they take in its tail.", "The rest of the states lies in shells that aren't named, such as most elements' outer s, or in no orbital, as between the atoms. Most metals' empty p shells aren't projected on, so their neighbours' counts and shares take in part of that weight.", "The d shells of La and Sc are wide enough to take in part of the neighbours' states, so their weight in the filled states and at the Fermi level can be too high.", "The f shell of La is empty in the free atom, so its count is mixed in from other states, and its weight in the filled states and at the Fermi level depends much on the projection.", "These states are calculated without spin–orbit coupling, which would split Se 4p."], "structure": {"cell": {"a": 3.929, "b": 12.754, "c": 19.952}, "sites": [["La", "4c", 0, 0.1551, 0.25], ["Sc", "8f", 0, 0.0943, 0.623], ["Sc", "8f", 0, 0.3571, 0.5381], ["Se", "4a", 0, 0, 0], ["Se", "4c", 0, 0.83, 0.25], ["Se", "8f", 0, 0.2677, 0.0877], ["Se", "8f", 0, 0.4573, 0.6585]], "relaxed_in": "r²SCAN", "starting_structure": "a calculated one from the Alexandria database"}, "values": {"filled_shells": {"La 5d": {"electrons_per_atom": 1.8, "centre_eV": null, "lower_mark_eV": null, "upper_mark_eV": -2.0}, "La 4f": {"electrons_per_atom": 0.2, "centre_eV": -2.83, "lower_mark_eV": -4.6, "upper_mark_eV": -0.2}, "Sc 3d": {"electrons_per_atom": 1.9, "centre_eV": -3.37, "lower_mark_eV": null, "upper_mark_eV": -0.2}, "Se 4p": {"electrons_per_atom": 4.7, "centre_eV": -4.52, "lower_mark_eV": -6.1, "upper_mark_eV": -3.0}}, "states_at_the_fermi_level_per_eV_per_atom": 0.41, "mean_states_per_eV_per_atom_in_ranges_from_the_fermi_level": {"−1.5 to 0 eV": 0.18, "−0.3 to 0 eV": 0.4, "0 to 0.3 eV": 0.48, "0 to 1.5 eV": 1.35}, "shares_at_the_fermi_level_percent": {"Sc 3d": 82, "Se 4p": 7, "La 5d": 4, "La 4f": 2, "the rest": 6}, "states_at_the_fermi_level_per_eV_per_atom_of_its_element": {"La 5d": 0.18, "La 4f": 0.099, "Sc 3d": 0.91, "Se 4p": 0.05}}, "ground_state": {"method": "r²SCAN", "program": "our DFT code", "energy_above_hull_meV_per_atom": 18, "magnetic_order": "none"}, "notes_on_the_results": {"notes": ["Part of La 5d lies far down, among the s bands, which pull its lower mark down to −12.6 eV, and can pull its centre too, which comes out at −4.92 eV, so neither is given as a value.", "Part of Sc 3d lies far down, among the s bands, which pull its lower mark down to −8.9 eV, so that isn't given as a value.", "Within 1.5 eV of the Fermi level the density of states, per eV and atom and averaged over about 0.1 eV, is highest (4.53) at the upper end of that range. Unaveraged, it is under 0.002, as in a gap or a very light band, from about −2.12 to −1.42 eV."]}, "run_times": {"this_property": ["Our DFT code, r²SCAN single point with density of states (22 atoms, 300 k-points, 1,296-point k-mesh for the density of states): 3.1 min on 16 vCPUs (AMD EPYC)."]}}